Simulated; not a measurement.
{"formula": "YSbSe3", "space_group": "P2_1/m", "property": "Seebeck coefficient against doping and temperature", "of": {"carriers": "holes"}, "method": {"name": "Boltzmann equation at a constant relaxation time, on HSE06's bands with spin–orbit coupling, as our own script fitted them to its levels and r²SCAN's", "program": "The DFT code and BoltzTraP2 26.3.1", "known_error": "In our only tests with gaps over 1 eV in r²SCAN, on three oxides and TiCoSb, whose gaps reach 2.2 eV, it fell short of all 14 measured coefficients, typically by a third. Our checks add no k-points between the lines that a note describes, so a value can occasionally be off by several times what they show, above all where many bands cross near an edge, as in a supercell."}, "notes": ["Each mass is that of one parabolic band with as many holes and the same conductivity or Seebeck coefficient.", "The values without an axis are for grains of all orientations side by side. In so low a symmetry the axes are the conductivity's principal ones, which are found anew at each doping and temperature.", "While one sign of carrier conducts, the coefficient depends on how the relaxation time changes with energy, and not on its length. The second set of values has scattering in proportion to the density of states, which in doped crystals missed measurements by more, nearly always falling short, and sometimes had the wrong sign.", "The highest power factor is sought among the dopings of 10¹⁷ to 10²¹ per cm³ that give the coefficient the carriers' own sign, and leave the Fermi level within 0.5 eV of the gap.", "Doping only moves the Fermi level in the static crystal's bands, which is crude at 10²¹ per cm³. Phonon drag and polarons are left out, and whether the crystal can be so doped or so heated isn't calculated.", "The remaining notes are on the crystal's structure and ground state.", "Without spin–orbit coupling, a narrow gap in r²SCAN+rVV10 of a compound of Sb, Te, Hg or Tl can be too wide as well as too narrow."], "values": {"net_doping_per_cm3": [1e+18, 1e+19, 1e+20, 1e+21], "seebeck_coefficient_microvolt_per_K": {"300 K": [472, 275, 99, 32], "600 K": [556, 359, 173, 57], "900 K": [611, 416, 226, 80]}, "seebeck_coefficient_with_scattering_by_density_of_states_microvolt_per_K": {"300 K": [441, 245, 63, 21], "600 K": [507, 309, 117, 29], "900 K": [550, 356, 163, 38]}, "seebeck_coefficient_by_axis_microvolt_per_K": {"best conducting": {"300 K": [469, 272, 95, 44], "600 K": [547, 350, 162, 76], "900 K": [594, 398, 206, 100]}, "second": {"300 K": [462, 265, 84, 18], "600 K": [532, 334, 219, 30], "900 K": [657, 467, 274, 47]}, "third": {"300 K": [496, 300, 125, 30], "600 K": [602, 405, 144, 58], "900 K": [583, 386, 195, 85]}}, "conductivity_over_relaxation_time_1e18_per_ohm_m_s": {"300 K": [0.042, 0.42, 3.9, 23], "600 K": [0.037, 0.36, 3.4, 22], "900 K": [0.031, 0.31, 2.9, 21]}, "conductivity_over_relaxation_time_by_axis_1e18_per_ohm_m_s": {"best conducting": {"300 K": [0.064, 0.64, 5.8, 34], "600 K": [0.054, 0.53, 4.8, 33], "900 K": [0.043, 0.43, 4.0, 31]}, "second": {"300 K": [0.039, 0.38, 3.2, 25], "600 K": [0.03, 0.29, 2.8, 23], "900 K": [0.029, 0.29, 2.9, 21]}, "third": {"300 K": [0.023, 0.23, 2.6, 8.9], "600 K": [0.026, 0.27, 2.5, 9.7], "900 K": [0.022, 0.22, 1.9, 10]}}, "undoped_seebeck_coefficient_microvolt_per_K": {"600 K": -179, "900 K": -161}, "undoped_seebeck_coefficient_with_scattering_by_density_of_states_microvolt_per_K": {"600 K": -200, "900 K": -234}, "undoped_seebeck_coefficient_by_axis_microvolt_per_K": {"best conducting": {"600 K": -743, "900 K": -486}, "second": {"600 K": 185, "900 K": 92}, "third": {"600 K": 1071, "900 K": 767}}, "undoped_conductivity_over_relaxation_time_1e18_per_ohm_m_s": {"600 K": 2.6e-05, "900 K": 0.0026}, "undoped_conductivity_over_relaxation_time_by_axis_1e18_per_ohm_m_s": {"best conducting": {"600 K": 3.9e-05, "900 K": 0.0043}, "second": {"600 K": 2.8e-05, "900 K": 0.0026}, "third": {"600 K": 9.6e-06, "900 K": 0.00079}}, "undoped_carriers_of_each_sign_per_cm3": {"600 K": 300000000000000.0, "900 K": 3.3e+16}, "fermi_level_below_the_valence_band_top_eV": {"300 K": [-0.08, -0.02, 0.08, 0.32], "600 K": [-0.22, -0.1, 0.05, 0.31], "900 K": [-0.38, -0.2, 0.0, 0.3]}, "conductivity_mass_in_electron_masses": {"300 K": [0.67, 0.68, 0.73, 1.2], "600 K": [0.77, 0.77, 0.84, 1.3], "900 K": [0.9, 0.9, 0.96, 1.4]}, "seebeck_mass_in_electron_masses": {"300 K": [0.84, 0.83, 0.76, 1.1], "600 K": [0.81, 0.81, 0.82, 0.97], "900 K": [0.85, 0.85, 0.86, 0.92]}, "highest_power_factor_over_relaxation_time_1e10_W_per_m_K2_s": {"300 K": 4.3, "600 K": 10, "900 K": 18}, "doping_at_that_power_factor_per_cm3": {"300 K": 4e+19, "600 K": 2e+20, "900 K": 3e+20}, "seebeck_coefficient_at_that_power_factor_microvolt_per_K": {"300 K": 154, "600 K": 145, "900 K": 148}, "gap_of_these_bands_eV": 1.27}, "structure": {"cell": {"a": 7.237, "b": 4.044, "c": 9.69, "beta": 90.37}, "sites": [["Y", "2e", 0.0745, 0.25, 0.1839], ["Sb", "2e", 0.4128, 0.25, 0.7979], ["Se", "2e", 0.1, 0.25, 0.6569], ["Se", "2e", 0.4211, 0.25, 0.3424], ["Se", "2e", 0.7718, 0.25, 0.9921]], "relaxed_in": "r²SCAN+rVV10", "starting_structure": "a calculated one from the Alexandria database"}, "ground_state": {"method": "r²SCAN+rVV10", "program": "dft", "energy_above_hull_meV_per_atom": 30, "magnetic_order": "none"}, "notes_on_the_results": {"notes": ["The bands are r²SCAN's, corrected by a fit to HSE06's own levels at 38 k-points. Near the edges the fit misses a point that is left out of it by about 2 meV, on average.", "The bands have a gap of 1.27 eV, against a gap of 1.02 eV in r²SCAN with spin–orbit coupling.", "Within 0.3 eV of their top, the valence bands have maxima at the zone-boundary point k = (0.5, 0, 0) (one valley). Here k is in the reciprocal axes of the conventional cell. Valleys with a barrier of under 15 meV between them count as one. Where two bands cross, the interpolation can make the crossing look like a valley.", "The sums count the calculated bands' states within 1.2 eV of the band edges, with BoltzTraP2's limit on the Fermi function's argument (fd._FD_XMAX) set to 60. For the second set, our script finds the mean squared velocity at each energy in bins of 0.005 meV, on up to eight randomly shifted k-meshes.", "BoltzTraP2 interpolated the bands from 1,203 k-points that symmetry leaves distinct, and misses further points near the edges by about 1 meV. The crystal's lattice planes lie up to 9.7 Å apart, so each k-point near a band edge was put on a line of 16 across the zone, at right angles to those planes. As a check, the sums were repeated with lines of half as many, and with a Fourier series that is smoother from one line to the next, each time with other random shifts. That changes the given tables of Seebeck coefficients and conductivities by 1% or less, with a coefficient's size taken as at least 86 μV/K and at most 500.", "The undoped values hang on the gap, and the coefficient above all on the assumption that electrons and holes have the same relaxation time. At 600 and 900 K they hold only for a perfect crystal, since a real one's defects can outnumber so few carriers. At 300 K so few carriers cross the gap that they aren't given."]}, "run_times": {"this_property": ["r²SCAN single point, 2 runs (10 atoms): 13 s (36 k-points) and 20 s (140 k-points) on 4 vCPUs (AMD EPYC).", "r²SCAN single point with band energies (10 atoms, 36 k-points, bands at 86 k-points): 12 s on 16 vCPUs (AMD EPYC).", "r²SCAN single point with band energies, 2 runs (10 atoms, 36 k-points): 12 s (bands at 22 k-points) and 22 s (bands at 29 k-points) on 4 vCPUs (AMD EPYC).", "r²SCAN+SOC single point with band energies, 7 runs (10 atoms, 36 k-points): from 15 s (bands at 8 k-points) to 27 s (bands at 71 k-points) on 16 vCPUs (AMD EPYC), summing to 2.7 min.", "Gaussian-process model of a hybrid's correction to the bands, 3 runs: 1 to 2 s each on 4 vCPUs (Intel Xeon), summing to 5 s.", "HSE06+SOC single point with band energies, 3 runs (10 atoms, 18 k-points, light settings): from 77 s to 3.5 min (both of those: bands at 9 k-points) on 16 vCPUs, summing to 6.3 min.", "r²SCAN+SOC single point with band energies, 9 runs (10 atoms, 36 k-points): from 59 s (bands at 97 k-points) to 2.3 min (bands at 96 k-points) on 16 vCPUs (Intel Xeon), summing to 12 min.", "BoltzTraP2, band interpolation and Boltzmann transport, 3 runs (10 atoms, 6 bands): from 10 s (612 irreducible k-points) to 16 s (1,203 irreducible k-points) on 4 vCPUs (AMD EPYC), summing to 41 s.", "BoltzTraP2, band interpolation and search for valleys (10 atoms, 6 bands, 337 irreducible k-points): 3 s on 4 vCPUs (AMD EPYC).", "Together these used 5.8 vCPU-hours."]}}